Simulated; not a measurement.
{"formula": "ScCrPt6", "space_group": "P4/mmm", "property": "Bader charges", "method": {"name": "r²SCAN, with Bader's analysis of the density", "program": "our DFT code", "known_error": "In our tests on over 100 crystals, our DFT code's and VASP's mean charges of an element differed by 0.01 e in the median, and by about 0.3 e at most, in perchlorates, where our DFT code's match a calculation with all the electrons."}, "notes": ["Sites are numbered by element in the order of the structure's list, and are given only where an element's atoms differ by 0.05 e or more.", "A Bader charge is not an oxidation state: in a salt it's usually smaller, and in an alloy it also counts how the atoms share the space.", "Our own script averages the atoms' charges, and gives any maximum of the density on a bond between two like atoms of a non-metal or metalloid to those atoms.", "Electrons between the atoms, as in an electride, count as an atom's unless the density has a maximum there.", "The values leave out spin–orbit coupling.", "The remaining notes are on the crystal's structure and ground state.", "r²SCAN puts the magnetic metals Cr, Fe and Co too low in energy beside many of their compounds, so one that has been made can seem unstable, most of all where that element is among its competing phases.", "r²SCAN can give a metal moments that are too large, or that the real one lacks, and can choose the wrong order."], "values": {"mean_charges_e": {"Sc": 1.71, "Cr": 1.17, "Pt": -0.48}, "charges_of_unlike_sites_e": {"Pt1": -0.56, "Pt2": -0.42, "Pt3": -0.48}, "mean_basin_volumes_Å3": {"Sc": 9.0, "Cr": 9.6, "Pt": 17.3}}, "structure": {"cell": {"a": 3.932, "c": 7.928}, "sites": [["Sc", "1a", 0, 0, 0], ["Cr", "1b", 0, 0, 0.5], ["Pt", "1c", 0.5, 0.5, 0], ["Pt", "1d", 0.5, 0.5, 0.5], ["Pt", "4i", 0, 0.5, 0.2542]], "relaxed_in": "r²SCAN", "starting_structure": "a calculated one from the Alexandria database"}, "ground_state": {"method": "r²SCAN", "program": "our DFT code", "energy_above_hull_meV_per_atom": 17, "magnetic_order": "antiferromagnetic"}, "run_times": {"this_property": ["Our DFT code, r²SCAN single point with Bader charges (16 atoms, 392 k-points, spin-polarised): 32 s on 16 vCPUs (AMD EPYC)."]}}